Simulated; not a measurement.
{"step": "CH2NH* → CH2N* + H*", "face": "RhAl(110)", "about": "Part of a network of reactions for the thermal atomic layer deposition of RhAl on itself. The slab was cut from the crystal at rev-vdW-DF2's lattice (a = 2.990 Å), and is 6.4 Å thick, with its lowest 50% of atoms held and Al and Rh outermost. In rev-vdW-DF2 it had the lowest surface energy of 8 endings of 5 low-index faces that aren't polar, each in its smallest cell, at chemical potentials midway between those of the film's equilibria with its two neighbouring solids. In rev-vdW-DF2's tests of this slab with Cl, CO and an adatom, a finer k-mesh than the energies' moved an energy of adsorption by up to 0.04 eV (2.3%), a wider cell (where the site was the same) by 0.009 eV (0.5%), and more held layers by 0.06 eV (3.7%), where the percentages are of those energies' mean size.", "method": "Plane-wave PAW DFT in our DFT code. rev-vdW-DF2 made the structures and vibrations, from starts that learned potentials proposed, and r²SCAN+rVV10, optB88-vdW and RPBE are single points on those structures. optB88-vdW is close kin to rev-vdW-DF2, so their agreement shows little, and RPBE has no dispersion, so it binds large fragments too weakly. A star marks what is adsorbed. Each fragment is alone in its cell on a clean face, where a film that grows is crowded and rough. Energies are electronic, with no zero-point energy unless they say so. The slab is Al32Rh32, with its lowest 32 atoms held, in a cell of 1.01 nm² by 22.5 Å, with a dipole correction. Its k-mesh is 2×2 shifted for structures and 3×3 for energies, which are extrapolated from a Gaussian smearing of 0.2 eV. Each energy had a search for lower electronic states. rev-vdW-DF2's also tested for a magnet, and the other methods have spin only where it found one. Wavenumbers are with the slab held still, so by the reduced mass the stretch of a bond to one of its atoms is too low, by up to about half where that atom is much the lighter. Reactants and products are each at their lowest found, and apart, from runs that aren't among those timed here. Free molecules and solids were relaxed in rev-vdW-DF2 too, in cells and meshes of their own, and each method has one cutoff for them and the slab. Atoms count as bonded within 1.22 times the sum of their covalent radii plus 0.1 Å, and hollows of different stacking aren't told apart.", "search": "The learned potential PET-MAD began 18 scans and 40 guesses with the bonds half made, and refined the lowest, which it also tried at 24 other places. Another learned potential climbed from 32 copies of the lowest tops. DFT tried 3 of the lowest paths, and a lower one may exist. Moves between sites and conformers are taken to be faster than the step. One calculator jumped between all these structures, which is the likely cause of any warning on its trajectory's energy.", "known_errors": ["Against 15 barriers of small molecules on Ru, Rh, Ir and NiAl, derived from measurements (three are those of functionals that match molecular beams, one of them RPBE), the mean absolute error was 0.41 eV (46% of the mean size) in rev-vdW-DF2, 0.50 (55%) in r²SCAN+rVV10, 0.35 (39%) in optB88-vdW and 0.16 (18%) in RPBE. On average rev-vdW-DF2 put the 7 from the gas 0.56 eV (77%) too low, the 5 splittings on the surface 0.29 eV (31%) too low and the 3 recombinations 0.28 eV (22%) too high. In rev-vdW-DF2, 29 differences between them of over 0.2 eV (0.87 on average) were 58% off, and 86% had the right sign. So rev-vdW-DF2 missed our pass mark (0.2 eV and 25%, with differences under 50% off and 85% right in sign). RPBE met it. Trends between faces are barely tested. No measured case had a halogen, a precursor or a large ligand, or was on Mo or a silicide.", "A random 162 steps were searched again on PET-MAD alone, about three times as hard and from another seed. In rev-vdW-DF2 its top was over 0.1 eV lower (about 14% of a typical barrier) in 24, and that much higher in 11. Only 10 of the lower ones were converged saddles that lead to the products, and those were at most 0.5 eV lower.", "As a test of the program alone, VASP made r²SCAN+rVV10 single points on the same structures for 1099 steps of smaller fragments without spin. Its barriers differed from our DFT code's by a mean 0.004 eV (0.6% of their mean size), and by at most 0.03."], "outcome": "The top is a saddle that was converged on DFT's forces, with a negative curvature along its mode. DFT relaxations from its two sides gave the structures before and after it. Those could stop at 0.05 eV/Å, so either may be a shelf and no true minimum.", "top_above_the_reactants_eV": {"rev-vdW-DF2": 0.82, "r²SCAN+rVV10": 0.83, "optB88-vdW": 0.88, "RPBE": 0.91, "range": "0.09 eV, 10% of their mean size (0.06 eV without RPBE)"}, "top_above_the_free_molecule_eV": {"rev-vdW-DF2": -0.55, "r²SCAN+rVV10": -0.7, "optB88-vdW": -0.45, "RPBE": 0.37, "range": "1.07 eV, 207% of their mean size (0.25 eV without RPBE)", "signs": "differ, but only by RPBE's"}, "reaction_energy_eV": {"rev-vdW-DF2": -0.37, "r²SCAN+rVV10": -0.45, "optB88-vdW": -0.32, "RPBE": -0.28, "range": "0.17 eV, 48% of their mean size (0.13 eV without RPBE)", "signs": "agree"}, "rates": {"about": "By transition-state theory, at kT/h over the highest in free energy of the top and the two sides, with no tunnelling, diffusion or count of equivalent paths. Where two fragments meet, a constant is per site, and is to be multiplied by both coverages. The adsorbate's atoms vibrate harmonically on a rigid slab, with imaginary modes and those under 50 cm⁻¹ raised to that, which understates the entropy of what is loosely bound.", "°C": [200, 300, 400], "forward": {"rev-vdW-DF2_zero_point_change_to_the_top_eV": -0.17, "rev-vdW-DF2_prefactor_over_the_top_at_300_°C_per_s": "1.5e+13", "log10_rate_constant_per_s": {"rev-vdW-DF2": [6.2, 7.5, 8.4], "r²SCAN+rVV10": [6.1, 7.4, 8.3], "optB88-vdW": [5.5, 6.9, 7.9], "RPBE": [5.2, 6.6, 7.7], "range": [1.0, 0.9, 0.7], "range_without_RPBE": [0.7, 0.6, 0.5]}}, "backward": {"rev-vdW-DF2_zero_point_change_to_the_top_eV": -0.02, "rev-vdW-DF2_prefactor_over_the_top_at_300_°C_per_s": "1.2e+13", "log10_rate_constant_per_s": {"rev-vdW-DF2": [0.6, 2.8, 4.4], "r²SCAN+rVV10": [-0.5, 2.0, 3.6], "optB88-vdW": [0.4, 2.6, 4.2], "RPBE": [0.5, 2.7, 4.3], "range": [1.1, 0.8, 0.8], "range_without_RPBE": [1.1, 0.8, 0.8]}}, "from_the_gas": {"about": "Of an ideal gas that is trapped at every collision, and then either leaves or takes this step, on 15 sites a nm².", "collisions_per_site_and_s_at_10_Pa": [15000.0, 14000.0, 13000.0], "log10_chance_per_collision": {"rev-vdW-DF2": [0.0, 0.0, -0.1], "r²SCAN+rVV10": [0.0, 0.0, 0.0], "optB88-vdW": [0.0, -0.2, -0.4], "RPBE": [-7.5, -6.9, -6.4], "range": [7.5, 6.9, 6.4], "range_without_RPBE": [0.0, 0.2, 0.4]}}}, "in_rev-vdW-DF2": {"apart": {"CH2NH*": "C to 1 Rh; N to 1 Al and 1 Rh", "CH2N*": "C to 1 Rh; N to 1 Al and 2 Rh", "H*": "H to 1 Al and 2 Rh"}, "along_the_path": {"before": {"eV_against_the_top_on_the_structures_mesh": -0.85, "parting_N4–H5_Å": 1.03, "bonded": "C to 1 Rh; N to 1 Al and 1 Rh"}, "top": {"eV_against_the_top_on_the_structures_mesh": 0.0, "parting_N4–H5_Å": 1.5, "bonded": "C to 1 Rh; N to 1 Al and 2 Rh; H to 1 Rh"}, "after": {"eV_against_the_top_on_the_structures_mesh": -1.02, "parting_N4–H5_Å": 3.2, "bonded": "C to 1 Rh; N to 1 Al and 2 Rh; H to 1 Al and 2 Rh"}}, "at_the_top": {"bonds_to_the_slab_Å": {"C1–Rh(s)": [2.21], "N4–Al(s)": [1.9], "N4–Rh(s)": [2.19, 2.2], "H5–Rh(s)": [1.66]}, "own_bonds_Å": {"C1–H2": 1.09, "C1–H3": 1.09, "C1–N4": 1.36}, "bader_charge_e": -0.72, "bader_charges_e": {"C1": 0.37, "H2": 0.05, "H3": 0.05, "N4": -1.29, "H5": 0.1}, "work_function_eV": {"clean": 5.05, "with_it": 4.58}, "d_band_centre_of_the_bonded_atoms_when_clean_eV": -1.61, "largest_move_of_a_slab_atom_Å": 0.23, "wavenumbers_cm-1": "1099i 166 227 340 350 398 521 693 904 1106 1233 1449 1723 2989 3079", "structure_Å": "C1 0.00 0.00 2.03; H2 -0.60 0.76 2.54; H3 0.10 -0.96 2.55; N4 1.05 0.40 1.25; H5 1.31 1.84 1.54; Rh(s) -0.57 -0.27 -0.09; Al(s) 2.24 -0.50 0.07; Rh(s) 1.09 2.13 -0.08"}}, "notes": ["No barrier was sought between the gas and its adsorbed state."], "run_times": ["a search for a fragment's poses with the learned potential PET-MAD (69 atoms): 82 s on 16 vCPUs (AMD EPYC).", "a search for a step's saddles with the learned potential PET-MAD (69 atoms): 450 s on 16 vCPUs (AMD EPYC).", "rev-vdW-DF2 search for a saddle and its ends in our DFT code, with the learned potential PET-MAD choosing the steps (69 atoms): 1,749 s on 16 vCPUs (Intel Xeon).", "rev-vdW-DF2 relaxation of a slab in our DFT code (64 atoms): 21 s on 16 vCPUs (AMD EPYC).", "rev-vdW-DF2 single point on a slab in our DFT code, with a search for lower electronic states, 3 runs (64 to 69 atoms): 12 to 161 s each on 16 vCPUs (AMD EPYC).", "r²SCAN+rVV10 single point on a slab in our DFT code, with a search for lower electronic states, 2 runs (64 to 69 atoms): 55 to 93 s each on 16 vCPUs (AMD EPYC).", "optB88-vdW single point on a slab in our DFT code, with a search for lower electronic states, 2 runs (64 to 69 atoms): 19 to 32 s each on 16 vCPUs (AMD EPYC).", "RPBE single point on a slab in our DFT code, with a search for lower electronic states, 2 runs (64 to 69 atoms): 16 to 38 s each on 16 vCPUs (AMD EPYC, Intel Xeon).", "searches for saddles and their ends with a learned potential, and not DFT (69 atoms): 16 s on one shared H100.", "rev-vdW-DF2 force constants of an adsorbate by finite differences in our DFT code (69 atoms): 250 s on 16 vCPUs (AMD EPYC)."]}